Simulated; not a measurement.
{"formula": "Zn4Se3S", "space_group": "R3m", "property": "point defect", "of": {"defect": "Se vacancy", "site": ["Se", "3a", 0, 0, 0.8081]}, "method": {"name": "HSE06 supercell at one k-point, with the atoms held where r²SCAN left them after a search in PBEsol, and corrected for its size", "program": "VASP 6.6.1, with our DFT code for the band gap and the permittivities, and pydefect 0.10.1 for the correction", "known_error": "Seven anion vacancies' levels were 0.5 eV from measured ones on average."}, "notes": ["Only the nearest neighbours are listed, so longer bonds may be left out.", "The remaining notes are on the crystal's structure and ground state.", "The gap in r²SCAN is typically 20 to 30% too narrow, by our tests."], "caution": "Some of these results are doubtful; see the notes after them.", "values": {"host_band_gap_eV": 2.47, "stable_charges": [2, 0, -2], "further_charges_may_be_stable": true, "transition_levels": [{"charges": "+2/0", "above_valence_band_eV": 1.34, "below_conduction_band_eV": 1.13}, {"charges": "0/-2", "above_valence_band_eV": 2.4, "below_conduction_band_eV": 0.07}]}, "structure": {"cell": {"a": 3.957, "c": 38.791}, "sites": [["Zn", "3a", 0, 0, 0], ["Zn", "3a", 0, 0, 0.2482], ["Zn", "3a", 0, 0, 0.4966], ["Zn", "3a", 0, 0, 0.7448], ["Se", "3a", 0, 0, 0.3114], ["Se", "3a", 0, 0, 0.5598], ["Se", "3a", 0, 0, 0.8081], ["S", "3a", 0, 0, 0.0602]], "relaxed_in": "r²SCAN", "starting_structure": "a calculated one from the Alexandria database"}, "ground_state": {"method": "r²SCAN", "program": "our DFT code", "energy_above_hull_meV_per_atom": 9, "magnetic_order": "none"}, "notes_on_the_results": {"notes": ["Charges from +2 to −4 were calculated, in a supercell of 56 atoms whose images lie 10.5 Å apart. There, at one mean-value k-point, away from Γ, VASP relaxed 21 defect structures with PBEsol, and then, with r²SCAN, the best at each charge that the defect held. A relaxation stops, often at its first step in the second functional, once it is predicted to gain under 4 meV more in the first or 8 meV in the second, and that gain is counted. One that runs out of steps may have up to 50 meV left. The size correction (after Kumagai and Oba) uses a static permittivity of 9.2 to 9.3 by axis. Of three sites it is on the one that is lowest at a charge of +2, by 0.01 and 0.04 eV in PBEsol. Its other charges were started only there, and on another site its levels may differ.", "VASP then ran HSE06 on five of the defect's structures and on the perfect cell, with the atoms held. Those are the states that were stable in r²SCAN or might become so, and the hybrid hasn't tested any other charge. The valence-band top is the perfect cell's highest level, moved by r²SCAN's step from its k-point to the true top, and the gap of 2.5 eV is HSE06's by our DFT code.", "As the Fermi level rises through the gap, the defect's charge goes from +2 to 0, then −2. (+2/0) lies 1.34 eV above the valence-band top and 1.13 eV below the conduction-band bottom. It takes more than one electron at once (negative U), and there the charge +1 lies 0.46 eV higher. (0/−2) lies 2.40 eV above the valence-band top and 0.07 eV below the conduction-band bottom. It takes more than one electron at once, but there the charge −1 lies 0.09 eV higher, so near that a negative U isn't shown.", "Counting from the valence-band top, the study from r²SCAN's energies, in the same gap, has (+2/0) at 1.25 eV; (0/−2) at 2.23 eV.", "At a charge of +2, its 4 nearest Zn (at first 2.44 Å away) move about 0.55 Å outwards. At a charge of 0, its 4 nearest Zn (at first 2.44 Å away) move by up to 0.4 Å outwards and 0.6 Å inwards. At a charge of −2, one Zn atom nearby moves 1.0 Å towards the site, and then has 1 Zn at 2.42 Å and 2 Se at 2.60 Å, while 3 other Zn atoms move 0.6 to 0.8 Å.", "That near the conduction-band bottom, and at so high a charge, (0/−2) may not lie in the gap at all, given the error of the correction for the cell's size.", "HSE06 often makes so wide a gap too narrow, by a few tenths of an eV or, in the widest, by over 2 eV, so levels may lie further from one edge or both than is given, and one just inside the true gap may be missed."]}, "run_times": {"this_property": ["Our DFT code, r²SCAN single point (8 atoms, 64 k-points): 6 s on 4 vCPUs (Intel Xeon Platinum 8488C).", "Our DFT code, HSE06 single point (8 atoms, 64 k-points): 29 s on 16 vCPUs (AMD EPYC).", "Our DFT code, r²SCAN single point with band energies (8 atoms, 121 k-points, bands at 4 k-points): 11 s on 4 vCPUs (Intel Xeon Platinum 8488C).", "Our DFT code, r²SCAN DFPT Γ-point phonons, permittivity and Born charges with their ground state (8 atoms, 100 k-points, further k-points of its own for the field's response): 3.2 min on 4 vCPUs (AMD EPYC 7R32).", "pydefect, finite-size charge corrections, 31 runs: 2 to 4 s each on 4 vCPUs, summing to 72 s.", "Its runs, timed or not, include those on the perfect crystal, and the semilocal search for the defect's structures."]}}